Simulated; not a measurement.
{"formula": "Sc2CoPd", "space_group": "P4/mmm", "property": "magnetic ground state among collinear orders", "method": {"name": "r²SCAN", "program": "dft", "known_error": "On metals of V to Ni other than oxides and halides in our tests, it told rightly whether a magnet has a net moment or is an antiferromagnet in 82 of 96, made strong magnets' net moments 14% too large on average, and gave moments to 13 of 22 that have no magnetic order. Its competing phases and elements may have used any of our builds. Put on one zero, their energies agreed within 0.13 meV per atom in nine of ten, but about one magnetic run in fifty ended in another state."}, "notes": ["The moments are spins alone, and a site's is that within a sphere whose radius is about 0.4 of its atom's shortest bond.", "r²SCAN puts the magnetic metals Cr, Fe and Co too low in energy beside many of their compounds, so one that has been made can seem unstable, most of all where that element is among its competing phases.", "Plain r²SCAN's moments in the antiferromagnetic metals that we tested were about right where the measured ones are large, but 1 to 2 μB too high where those are about 2 μB or less. Plain r²SCAN also gives moments, small or large, to many metals that have no magnetic order."], "caution": "Some of these results are doubtful; see the notes after them.", "values": {"magnetic_order": "antiferromagnetic", "kind_of_order_is_decided_in_this_method": true, "net_moment_μB_per_formula_unit": 0.0, "site_moments_μB": {"Co": [1.5, -1.5]}, "list_of_orders": [{"order": "the ground state's order (spins opposed in none of the Co–Co pairs at 3.26 Å and all at 4.55 Å)", "energy_meV_per_magnetic_atom": -1.1}, {"order": "parallel spins", "energy_meV_per_magnetic_atom": 0}, {"order": "spins opposed in half of the Co–Co pairs at 3.26 Å and all at 4.55 Å", "energy_meV_per_magnetic_atom": 66}, {"order": "spins opposed in all of the Co–Co pairs at 3.26 Å and all at 4.55 Å", "energy_meV_per_magnetic_atom": 70}]}, "structure": {"cell": {"a": 4.542, "c": 3.274}, "sites": [["Sc", "2e", 0, 0.5, 0.5], ["Co", "1a", 0, 0, 0], ["Pd", "1c", 0.5, 0.5, 0]], "relaxed_in": "r²SCAN", "starting_structure": "a calculated one from the Alexandria database"}, "ground_state": {"method": "r²SCAN", "program": "dft", "energy_above_hull_meV_per_atom": 31}, "notes_on_the_results": {"notes": ["By their coarse meshes of k-points, the list's energies can be several meV off.", "The crystal lies 31 meV per atom above another structure of this formula, one from Alexandria in space group P4/mmm too but with its atoms arranged differently.", "Spins are parallel out to 3.27 Å, and opposed in all of the Co–Co pairs at 4.54 Å and in all at 5.60 Å. The spins form alternating (110) layers, 3.2 Å apart.", "This is the lowest state found from ten collinear starts. The list's distances and energies, per Co, are from rougher runs with fewer k-points, on the structure relaxed from parallel spins. With the two compared states relaxed and with the full k-points, this state lies 9.2 meV per Co below parallel spins. The list leaves out further states, from +75 up."]}}